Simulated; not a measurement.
{"formula": "Fr2KInF6", "space_group": "Fm-3m", "property": "spin–orbit splittings at the band edges", "method": {"name": "r²SCAN with spin–orbit coupling", "program": "dft", "known_error": "In our tests on 11 semiconductors with no atom heavier than tellurium, r²SCAN's split-off energies were typically 5% under the measured ones (in Carrier and Wei, arXiv:cond-mat/0403409), while its gaps are usually too narrow, and its spin splittings have had only one test against measurement (Sakano et al., arXiv:1205.3005)."}, "notes": ["The bands, and so the gap, were made self-consistent with spin–orbit coupling, with no atom moved.", "The crystal has an inversion, which with time reversal keeps every level twofold, so no band's spins are split.", "The remaining notes are on the crystal's structure and ground state.", "Nearly all the compounds of Fr from which the hull is built are copies of like elements' compounds, so a missing competing phase is likelier than usual.", "The gap of a halide in r²SCAN is typically 25 to 35% too narrow, by our tests.", "With spin–orbit coupling a gap in r²SCAN is usually too narrow, so it needn't be nearer the real one than the gap without."], "values": {"r²SCAN_gap_without_the_coupling_eV": 6.34, "r²SCAN_gap_with_the_coupling_eV": 6.2, "valence_top_at": "Γ", "conduction_bottom_at": "Γ", "valence_spin_splitting_meV": 0, "valence_spin_splitting_coefficient_α_eV_Å": 0, "conduction_spin_splitting_meV": 0, "conduction_spin_splitting_coefficient_α_eV_Å": 0}, "structure": {"cell": {"a": 9.341}, "sites": [["Fr", "8c", 0.25, 0.25, 0.25], ["K", "4a", 0, 0, 0], ["In", "4b", 0.5, 0.5, 0.5], ["F", "24e", 0.2766, 0, 0]], "relaxed_in": "r²SCAN", "starting_structure": "a guess, made by putting other elements into another crystal's structure, with its cell estimated from like compounds, by learned potentials and a fit to DFT's volumes"}, "ground_state": {"method": "r²SCAN", "program": "dft", "energy_above_hull_meV_per_atom": 0, "magnetic_order": "none"}, "notes_on_the_results": {"notes": ["Without the coupling, neither edge is a threefold level that lies clear of the other bands, so no split-off energy is given."]}, "run_times": {"this_property": ["r²SCAN+SOC single point with band energies (10 atoms, 4×4×4 k-mesh, with a search for the band edges over many further k-points): 24 s on 16 vCPUs (AMD EPYC)."]}}